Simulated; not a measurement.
{"formula": "CsClF6", "space_group": "R-3m", "property": "band gap under pressure", "method": {"name": "r²SCAN, from cells of slightly less and more volume with the shape and atoms relaxed, at 0 K", "program": "dft", "known_error": "In our tests of r²SCAN on nine mostly stiff crystals without moments, the gap's dE/d ln V was on average 1.0 eV from the measured one and its dE/dP 7 meV per GPa, though a soft crystal's error per GPa can be many times that."}, "notes": ["The remaining notes are on the crystal's structure and ground state.", "The gap of a halide in r²SCAN is typically 25 to 35% too narrow, by our tests."], "caution": "Some of these results are doubtful; see the notes after them.", "structure": {"cell": {"a": 5.722, "c": 15.165}, "sites": [["Cs", "3a", 0, 0, 0], ["Cl", "3b", 0, 0, 0.5], ["F", "18h", 0.1483, 0.8517, 0.4319]], "relaxed_in": "r²SCAN", "starting_structure": "a calculated one from the Alexandria database"}, "values": {"gap_slope_with_pressure_meV_per_GPa": -90.7, "gap_slope_with_log_volume_eV": 1.19, "least_direct_gap_slope_with_log_volume_eV": 0.57, "hydrostatic_bulk_modulus_GPa": 13.2}, "ground_state": {"method": "r²SCAN", "program": "dft", "energy_above_hull_meV_per_atom": 0, "band_gap_eV": 3.5, "magnetic_order": "none"}, "notes_on_the_results": {"notes": ["With 2% less and more volume (steps of 0.02 in ln V), and the shape and atoms relaxed, the pressure changes by +0.28 and −0.25 GPa, which is a bulk modulus of 13.2 GPa. Each 1% of volume changes a by 0.34% and c by 0.31%.", "The r²SCAN gap changes by −25 meV when squeezed and by +23 meV when stretched, so dE/d ln V is 1.19 eV and dE/dP is −90.7 meV per GPa.", "The least direct gap changes by −12 meV when squeezed and by +11 meV when stretched, so its dE/d ln V is 0.57 eV and its dE/dP is −43.4 meV per GPa.", "A slope of under 1 eV in the volume is within the method's error, so even its sign is unsure."]}, "run_times": {"this_property": ["r²SCAN relaxation in a fixed cell, 5 runs (8 atoms, 320 k-points): from 3 s (2 steps) to 11 s (1 step) on 16 vCPUs, summing to 35 s.", "r²SCAN single point with band energies, 3 runs (8 atoms, 4×4×4 k-mesh, bands at 37 k-points): 6 to 10 s each on 4 vCPUs (Intel Xeon), summing to 23 s.", "Together these used 11 vCPU-minutes."]}}